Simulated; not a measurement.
{"formula": "NbSe2", "space_group": "P-6m2", "property": "a calculation that gave no result", "of": {"calculation": "magnetocrystalline anisotropy", "settings": {"functional": "r2SCAN", "self-consistent": false}}, "method": {"name": "magnetocrystalline anisotropy, for the crystal as relaxed in r²SCAN+rVV10", "program": "dft"}, "notes": ["The remaining notes are on the crystal's structure and ground state.", "A crystal with this formula and space group has been made, but this one began from another, predicted structure, and needn't have the same arrangement of atoms.", "r²SCAN+rVV10 can give a metal moments that are too large, or that the real one lacks, and can choose the wrong order."], "caution": "The crystal's structure or ground state is in some doubt; see the notes after the results.", "structure": {"cell": {"a": 3.47, "c": 7.037}, "sites": [["Nb", "1a", 0, 0, 0], ["Se", "2h", "1/3", "2/3", 0.2373]], "relaxed_in": "r²SCAN+rVV10", "starting_structure": "a calculated one from the Alexandria database"}, "ground_state": {"method": "r²SCAN+rVV10", "program": "dft", "energy_above_hull_meV_per_atom": 30, "magnetic_order": "ferromagnetic", "kind_of_order_is_decided_in_this_method": false}, "notes_on_the_results": {"notes": ["The anisotropy is not settled, since the spins' response to spin–orbit coupling could not be solved.", "The remaining notes are on the crystal's structure and ground state.", "The crystal lies 30 meV per atom above another structure of this formula, a measured one (COD 1539310) in space group P6_3/mmc.", "The magnetic order is undecided, since the lowest states are too close to rank with confidence."]}, "run_times": {"this_calculation": ["r²SCAN single point with force-theorem magnetic anisotropy, stopped by an error (3 atoms, 726 k-points, spin-polarised): 19 s on 16 vCPUs (AMD EPYC)."]}}